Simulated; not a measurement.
{"formula": "MgAu2F8", "space_group": "P2_1/c", "property": "point defect", "of": {"defect": "F vacancy", "site": ["F", "4e", 0.4287, 0.6974, 0.2788]}, "method": {"name": "HSE06 supercell at one k-point, with the atoms held where r²SCAN left them after a search in PBEsol, and corrected for its size", "program": "VASP 6.6.1, with our DFT code for the band gap and the permittivities, and pydefect 0.10.1 for the correction", "known_error": "Seven anion vacancies' levels were 0.5 eV from measured ones on average."}, "notes": ["The remaining notes are on the crystal's structure and ground state.", "In our tests on compounds of Rh, Ir, Pd, Pt or Au with oxygen or a halogen, the gap in r²SCAN was typically 30 to 50% narrower than HSE06's, which may itself be too wide.", "With spin–orbit coupling a gap in r²SCAN is usually too narrow, so it needn't be nearer the real one than the gap without."], "caution": "Some of these results are doubtful; see the notes after them.", "values": {"host_band_gap_eV": 4.18, "stable_charges": [1, 0, -1], "transition_levels": [{"charges": "+1/0", "above_valence_band_eV": 1.28, "below_conduction_band_eV": 2.9}, {"charges": "0/-1", "above_valence_band_eV": 4.06, "below_conduction_band_eV": 0.12}]}, "structure": {"cell": {"a": 5.494, "b": 5.543, "c": 10.694, "beta": 109.55}, "sites": [["Mg", "2a", 0, 0, 0], ["Au", "4e", 0.3715, 0.206, 0.3363], ["F", "4e", 0.0739, 0.0986, 0.19], ["F", "4e", 0.1671, 0.2109, 0.4553], ["F", "4e", 0.3251, 0.6866, 0.521], ["F", "4e", 0.4287, 0.6974, 0.2788]], "relaxed_in": "r²SCAN", "starting_structure": "a measured one from the Crystallography Open Database"}, "ground_state": {"method": "r²SCAN", "program": "our DFT code", "energy_above_hull_meV_per_atom": 0, "magnetic_order": "none"}, "notes_on_the_results": {"notes": ["Charges from +1 to −1 were calculated, in a supercell of 88 atoms whose images lie 11.1 Å apart. There, at one mean-value k-point, away from Γ, VASP relaxed seven defect structures with PBEsol, and then, with r²SCAN, the best at each charge that the defect held. A relaxation stops, often at its first step in the second functional, once it is predicted to gain under 4 meV more in the first or 8 meV in the second, and that gain is counted. One that runs out of steps may have up to 50 meV left. The size correction (after Kumagai and Oba) uses a static permittivity of 3.8 to 4.9 by axis. Of three sites it is on the one that is lowest at a charge of +1, by 0.07 and 0.09 eV in PBEsol. Its other charges were started only there, and on another site its levels may differ. Of the four sites that F has, only three were calculated.", "VASP then ran HSE06 on three of the defect's structures and on the perfect cell, with the atoms held. Those are the states that were stable in r²SCAN or might become so, and the hybrid hasn't tested any other charge. The valence-band top is the perfect cell's highest level, moved by r²SCAN's step from its k-point to the true top, and the gap of 4.2 eV is HSE06's by our DFT code. These values leave out spin–orbit coupling, which narrows the ground state's gap by 0.14 eV.", "As the Fermi level rises through the gap, the defect's charge goes from +1 to 0, then −1. (+1/0) lies 1.28 eV above the valence-band top and 2.90 eV below the conduction-band bottom. (0/−1) lies 4.06 eV above the valence-band top and 0.12 eV below the conduction-band bottom.", "Counting from the valence-band top, the study from r²SCAN's energies, in the same gap, has (+1/0) at 1.40 eV; (0/−1) at 3.71 eV.", "At a charge of +1, its nearest Au (at first 1.90 Å away) moves about 0.2 Å outwards. At a charge of 0, with one unpaired electron and 70% of the atoms' spin on one Au, its nearest Au (at first 1.90 Å away) moves about 0.1 Å inwards. At a charge of −1, its nearest Au (at first 1.90 Å away) moves about 0.15 Å inwards.", "At a charge of −1, HSE06 leaves a force of 1.0 eV/Å, net of any in the perfect cell, on an atom, so that state might gain up to some tenths of an eV by relaxing.", "In the study in r²SCAN, the last electron at a charge of −1 is bound hardly more deeply, if at all, than one that traps itself in the perfect crystal, which gains 0.97 eV with its self-interaction avoided. So it may belong or pass to the host, and that charge may not be stable. HSE06 often makes so wide a gap too narrow, by a few tenths of an eV or, in the widest, by over 2 eV, so levels may lie further from one edge or both than is given, and one just inside the true gap may be missed.", "The remaining notes are on the crystal's structure and ground state.", "Learned potentials relaxed some other structures of this formula and put them higher, and DFT didn't calculate them, so one may still be lower."]}, "run_times": {"this_property": ["Our DFT code, r²SCAN single point (22 atoms, 36 k-points): 12 s on 4 vCPUs (AMD EPYC).", "Our DFT code, HSE06 single point with band energies (22 atoms, 36 k-points, bands at 4 k-points): 2.1 min on 16 vCPUs (AMD EPYC).", "Our DFT code, r²SCAN single point with band energies (22 atoms, 72 k-points, bands at 4 k-points): 19 s on 4 vCPUs (AMD EPYC).", "Our DFT code, r²SCAN DFPT Γ-point phonons, permittivity and Born charges with their ground state (22 atoms, 48 k-points, further k-points of its own for the field's response): 86 s on 16 vCPUs (AMD EPYC).", "pydefect, finite-size charge corrections, 8 runs: 2 to 5 s each on 4 vCPUs, summing to 21 s.", "Its runs, timed or not, include those on the perfect crystal, and the semilocal search for the defect's structures."]}}